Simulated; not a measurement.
{"formula": "CaYIn4O8", "space_group": "R3m", "property": "Bader charges", "method": {"name": "r²SCAN, with Bader's analysis of the density", "program": "our DFT code", "known_error": "In our tests on over 100 crystals, our DFT code's and VASP's mean charges of an element differed by 0.01 e in the median, and by about 0.3 e at most, in perchlorates, where our DFT code's match a calculation with all the electrons."}, "notes": ["Sites are numbered by element in the order of the structure's list, and are given only where an element's atoms differ by 0.05 e or more.", "A Bader charge is not an oxidation state: in a salt it's usually smaller, and in an alloy it also counts how the atoms share the space.", "Our own script averages the atoms' charges, and gives any maximum of the density on a bond between two like atoms of a non-metal or metalloid to those atoms.", "Electrons between the atoms, as in an electride, count as an atom's unless the density has a maximum there."], "values": {"mean_charges_e": {"Ca": 1.59, "Y": 2.23, "In": 1.78, "O": -1.37}, "charges_of_unlike_sites_e": {"In1": 1.51, "In2": 1.87, "O1": -1.36, "O2": -1.3, "O3": -1.36, "O4": -1.4}, "mean_basin_volumes_Å3": {"Ca": 13.7, "Y": 12.3, "In": 14.1, "O": 15.3}}, "structure": {"cell": {"a": 6.575, "c": 16.416}, "sites": [["Ca", "3a", 0, 0, 0], ["Y", "3a", 0, 0, 0.3739], ["In", "3a", 0, 0, 0.7499], ["In", "9b", 0.1653, 0.8347, 0.209], ["O", "3a", 0, 0, 0.1401], ["O", "3a", 0, 0, 0.6121], ["O", "9b", 0.1551, 0.8449, 0.4649], ["O", "9b", 0.1835, 0.8165, 0.9519]], "relaxed_in": "r²SCAN", "starting_structure": "a calculated one from the Alexandria database"}, "ground_state": {"method": "r²SCAN", "program": "our DFT code", "energy_above_hull_meV_per_atom": 99, "magnetic_order": "none"}, "notes_on_the_results": {"notes": ["The remaining notes are on the crystal's structure and ground state.", "The ground state's Fermi level lies about 2.1 eV above a gap of about 1.5 eV, with 1 electron between them for every 14 atoms, and about 0.5 eV below a gap of about 0.5 eV, with 1 hole between them for every 14 atoms."]}, "run_times": {"this_property": ["Our DFT code, r²SCAN single point with Bader charges (14 atoms, 432 k-points): 42 s on 4 vCPUs (Intel Xeon)."]}}